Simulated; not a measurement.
{"formula": "HfNbSnC", "space_group": "P6_3mc", "property": "optical response and colour of a metal", "method": {"name": "r²SCAN", "program": "dft", "known_error": "In our tests on 21 metals, its reflectance near 633 nm missed the measured one by 4 percentage points in the median, but by 19 to 28 in copper, TiN and AuAl₂, and in an earlier test by 38 in VN."}, "notes": ["The spectrum is that of independent particles, without local fields or spin–orbit coupling. The free electrons' damping isn't calculated, but taken as 0.1 eV. The transitions between bands are smeared by 0.1 eV, and their lifetimes, which would smooth peaks and dips, are left out.", "A reflectance is a flat surface's at normal incidence, and the colour is that of its mirror reflection in daylight. They and ε are means over polarisations. The film is free-standing and has that mean ε, and the sunlight is AM1.5G. The sphere is far smaller than the wavelength, and a value for a range is a mean over photon energy. The dip is the lowest clear local minimum from 390 to 750 nm, and its place is only rough.", "The lowest plasmon is taken as the first energy at which ε₁ rises through zero with an ε₂ under 2, or under 5 if that zero is sharp. The strongest peak of energy loss can lie far higher. Over 8 eV ε₁ often grazes zero, so the plasmon can be many eV wide, and another zero could have counted. Its energy hasn't been tested against measurement.", "The remaining notes are on the crystal's structure and ground state.", "r²SCAN puts grey tin, the reference for Sn, about 0.1 eV per atom too far below white tin, the metal (against the real difference in Mehl et al., arXiv:2010.07168). So a metal's formation energy can be about 0.1 eV too high for each Sn atom, as our fit to measured intermetallics also finds, with a wide scatter. That changes its energy above the hull only where elemental Sn is a competing phase."], "values": {"unscreened_plasma_energy_of_free_electrons_eV": 5.01, "least_unscreened_plasma_energy_over_polarisations_eV": 3.2, "polarisation_of_plasmon_and_onset": "across c", "lowest_plasmon_eV": 17.35, "interband_onset_eV": null, "reflectance_percent": {"450 nm": 45, "550 nm": 47, "633 nm": 49, "650 nm": 49}, "permittivity_at_633_nm": {"ε1": 3.1, "ε2": 17}, "dip_in_reflectance": {"wavelength_nm": 400, "reflectance_percent": 44}, "interband_ε2": {"0.5 eV": 31, "0.75 eV": 36, "1 eV": 42, "1.25 eV": 23, "1.5 eV": 16, "2 eV": 16, "3 eV": 14, "5 eV": 11}, "colour_CIELAB": {"L*": 74, "a*": 0, "b*": 2, "C*": 2}, "sunlight_absorbed_by_an_opaque_piece_percent": 44, "daylight_through_a_10_nm_film_percent": 27, "width_of_hyperbolic_range_eV": 0.0, "absorption_of_a_small_sphere_in_water_um2_per_um3": {"400 to 700 nm": 14, "700 to 1350 nm": 6.1}, "mean_interband_ε2_from_800_to_2500_nm": 30}, "structure": {"cell": {"a": 3.262, "c": 14.294}, "sites": [["Hf", "2b", "1/3", "2/3", 0], ["Nb", "2b", "1/3", "2/3", 0.3295], ["Sn", "2b", "1/3", "2/3", 0.6687], ["C", "2a", 0, 0, 0.4136]], "relaxed_in": "r²SCAN", "starting_structure": "a calculated one from the Open Quantum Materials Database"}, "ground_state": {"method": "r²SCAN", "program": "dft", "energy_above_hull_meV_per_atom": 18, "magnetic_order": "none"}, "notes_on_the_results": {"notes": ["The free electrons' plasma energy is 5.01 eV (5.7 across c and 3.2 along c). The plasmon is given for light polarised across c, where the crystal conducts best. That polarisation's ε₁ first rises through zero at 1.93 eV, but with an ε₂ of 15 that is too damped to count as a plasmon. The lowest zero that is sharp, or has little loss, is the plasmon at 17.35 eV.", "Up to 8 eV, the mean ε₂ of the transitions between bands has a local peak of 44 at 0.9 eV. For light polarised across c, the ε₂ of the transitions between bands is already over 1 at 0.3 eV, the lowest energy that is looked at, so no onset is given. A clear window, in which it stays under 1 just above the plasmon, is looked for only where the plasmon lies under 5 eV.", "At 633 nm, depending on the polarisation, it reflects 48% across c and 50% along c, a contrast of 2 points.", "The absorption of a small sphere of it in water has no strong, clear peak between 0.5 and 5 eV, but rises to 45 μm² per μm³ by 5 eV. The sphere's plasmon needs ε₁ near −3.5 and a small ε₂.", "From 4.67 eV to 5.36 eV, ε₁ is negative for one polarisation and positive for another, and that is the widest of several such stretches. But to count as hyperbolic it has to be larger in size than ε₂ in both, and no such range is 0.05 eV wide. Within that stretch it comes nearest at 5.08 eV, where ε is −2.2 + 9.8i across c and 3.0 + 13i along c."]}, "run_times": {"this_property": ["r²SCAN single point with independent-particle optics (8 atoms, 507 k-points, 119 bands, k·p interpolation between the k-points): 1.7 min on 4 vCPUs (Intel Xeon)."]}}